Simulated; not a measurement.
{"material": "V in Ru", "family": "solutes and basal stacking faults in ruthenium and titanium", "design": {"metal": "Ru", "solute": "V"}, "subject": "A solute's effect on the basal stacking fault I₂ of an hcp metal", "method": "The DFT code: r²SCAN with PAW at 420 eV and Gaussian smearing of 0.2 eV, extrapolated to none. Periodic stacks of six basal layers of four atoms, with and without the intrinsic fault I₂, have their atoms relaxed in a fixed cell, on a mesh of 17×17×6 k-points in Ru and 15×15×6 in Ti. A solute's volume comes from the stress in a crystal of 96 atoms, which the learned potential PET-OMat (for Ru) or PET-MAD (for Ti) relaxes first. V, Cr, Mn, Fe and Co are given a starting spin. If that potential finds that a rattle lowers any stack with the solute, all four start from its rattled minima, on a coarser mesh.", "check_against_measurements": {"summary": "No measured slope was found for any hcp metal, so the checks are on others. Five solutes' slopes in Cu and Ag were off by 60% of their size, and the ratio between two pure fcc metals' faults by about 30%. A sixth slope, of Mg in Al (Kritzinger 1967), whose measured change is within its own error, was missed by 36 mJ/m² for each at.%. The one hcp metal with a measured fault, Co, came out with the wrong sign (−75 mJ/m², against 27, Korner 1983), and so isn't offered.", "properties": {"slope of the stacking-fault energy": {"bar": "unchecked", "least_change_taken_as_resolved": "20 mJ/m² per at.%"}}}, "limits": "All is at 0 K. The solute takes the place of a metal atom and lies at random, so it doesn't gather at the fault, and whether it would dissolve or precipitate isn't tested. Each solute has six images of itself two bond lengths away in its layer, with their spins parallel, and the slope is that between 0 and 4.2 at.%. A solute with spin starts from one state in each cell, and no lower one is sought.", "values": [{"property": "volume that one dissolved atom adds", "value": -0.436, "unit": "Å³"}, {"property": "stacking-fault energy of the pure metal", "value": 702.062, "unit": "mJ/m²"}, {"property": "slope of the stacking-fault energy", "value": -10.584, "unit": "mJ/m² per at.%"}], "report": "Ru is hcp here, with a = 2.704 Å, c = 4.262 Å and a bulk modulus of 339 GPa.\nIn the grain, V (in place of one Ru, 12 neighbours at 2.63–2.70 Å and the next at 3.78) changes the volume by -0.44 Å³, or -3% of one Ru atom's. The learned potential PET-OMat relaxed that cell, and r²SCAN's forces on it were too small to ask for a further step.\nAt 0 K, the intrinsic stacking fault of pure Ru costs 702.1 mJ/m². With V as a quarter of the first, second or third layer from the fault, it costs 625.6, 659.4 or 688.8. Their mean, 658.0, stands for a random solution of 4.2 at.%, at that solution's own volume, so each at.% changes the fault's energy by -10.58 mJ/m².\nV started with a spin, and keeps 0.0 µB with no fault, and 0.0, 0.0 and 0.0 µB with one.", "cells": [{"cell": "clean grain", "k_mesh": [5, 5, 5], "energy_eV": -565507.420461315, "stress_GPa": [[-0.1759, 0.0, -0.0], [0.0, -0.1759, -0.0], [-0.0, -0.0, -0.1115]], "total_site_moment_bohr_magnetons": 0.0, "start_made_by": "the ideal lattice", "start_angstrom": {"symbols": ["Ru", "Ru", "Ru", "Ru", "Ru", "Ru", "Ru", "Ru", "Ru", "Ru", "Ru", "Ru", "Ru", "Ru", "Ru", "Ru", "Ru", "Ru", "Ru", "Ru", "Ru", "Ru", "Ru", "Ru", "Ru", "Ru", "Ru", "Ru", "Ru", "Ru", "Ru", "Ru", "Ru", "Ru", "Ru", "Ru", "Ru", "Ru", "Ru", "Ru", "Ru", "Ru", "Ru", "Ru", "Ru", "Ru", "Ru", "Ru", "Ru", "Ru", "Ru", "Ru", "Ru", "Ru", "Ru", "Ru", "Ru", "Ru", "Ru", "Ru", "Ru", "Ru", "Ru", "Ru", "Ru", "Ru", "Ru", "Ru", "Ru", "Ru", "Ru", "Ru", "Ru", "Ru", "Ru", "Ru", "Ru", "Ru", "Ru", "Ru", "Ru", "Ru", "Ru", "Ru", "Ru", "Ru", "Ru", "Ru", "Ru", "Ru", "Ru", "Ru", "Ru", "Ru", "Ru", "Ru"], "cell": [[10.8148, 0.0, 0.0], [-5.4074, 9.365892, 0.0], [0.0, 0.0, 12.7848]], "positions": [[0.0, 0.0, 0.0], [0.0, 1.560982, 2.1308], [0.0, 0.0, 4.2616], [0.0, 1.560982, 6.3924], [0.0, 0.0, 8.5232], [0.0, 1.560982, 10.654], [-1.35185, 2.341473, 0.0], [-1.35185, 3.902455, 2.1308], [-1.35185, 2.341473, 4.2616], [-1.35185, 3.902455, 6.3924], [-1.35185, 2.341473, 8.5232], [-1.35185, 3.902455, 10.654], [-2.7037, 4.682946, 0.0], [-2.7037, 6.243928, 2.1308], [-2.7037, 4.682946, 4.2616], [-2.7037, 6.243928, 6.3924], [-2.7037, 4.682946, 8.5232], [-2.7037, 6.243928, 10.654], [-4.05555, 7.024419, 0.0], [-4.05555, 8.585401, 2.1308], [-4.05555, 7.024419, 4.2616], [-4.05555, 8.585401, 6.3924], [-4.05555, 7.024419, 8.5232], [-4.05555, 8.585401, 10.654], [2.7037, 0.0, 0.0], [2.7037, 1.560982, 2.1308], [2.7037, 0.0, 4.2616], [2.7037, 1.560982, 6.3924], [2.7037, 0.0, 8.5232], [2.7037, 1.560982, 10.654], [1.35185, 2.341473, 0.0], [1.35185, 3.902455, 2.1308], [1.35185, 2.341473, 4.2616], [1.35185, 3.902455, 6.3924], [1.35185, 2.341473, 8.5232], [1.35185, 3.902455, 10.654], [0.0, 4.682946, 0.0], [0.0, 6.243928, 2.1308], [0.0, 4.682946, 4.2616], [0.0, 6.243928, 6.3924], [0.0, 4.682946, 8.5232], [0.0, 6.243928, 10.654], [-1.35185, 7.024419, 0.0], [-1.35185, 8.585401, 2.1308], [-1.35185, 7.024419, 4.2616], [-1.35185, 8.585401, 6.3924], [-1.35185, 7.024419, 8.5232], [-1.35185, 8.585401, 10.654], [5.4074, 0.0, 0.0], [5.4074, 1.560982, 2.1308], [5.4074, 0.0, 4.2616], [5.4074, 1.560982, 6.3924], [5.4074, 0.0, 8.5232], [5.4074, 1.560982, 10.654], [4.05555, 2.341473, 0.0], [4.05555, 3.902455, 2.1308], [4.05555, 2.341473, 4.2616], [4.05555, 3.902455, 6.3924], [4.05555, 2.341473, 8.5232], [4.05555, 3.902455, 10.654], [2.7037, 4.682946, 0.0], [2.7037, 6.243928, 2.1308], [2.7037, 4.682946, 4.2616], [2.7037, 6.243928, 6.3924], [2.7037, 4.682946, 8.5232], [2.7037, 6.243928, 10.654], [1.35185, 7.024419, 0.0], [1.35185, 8.585401, 2.1308], [1.35185, 7.024419, 4.2616], [1.35185, 8.585401, 6.3924], [1.35185, 7.024419, 8.5232], [1.35185, 8.585401, 10.654], [8.1111, 0.0, 0.0], [8.1111, 1.560982, 2.1308], [8.1111, 0.0, 4.2616], [8.1111, 1.560982, 6.3924], [8.1111, 0.0, 8.5232], [8.1111, 1.560982, 10.654], [6.75925, 2.341473, 0.0], [6.75925, 3.902455, 2.1308], [6.75925, 2.341473, 4.2616], [6.75925, 3.902455, 6.3924], [6.75925, 2.341473, 8.5232], [6.75925, 3.902455, 10.654], [5.4074, 4.682946, 0.0], [5.4074, 6.243928, 2.1308], [5.4074, 4.682946, 4.2616], [5.4074, 6.243928, 6.3924], [5.4074, 4.682946, 8.5232], [5.4074, 6.243928, 10.654], [4.05555, 7.024419, 0.0], [4.05555, 8.585401, 2.1308], [4.05555, 7.024419, 4.2616], [4.05555, 8.585401, 6.3924], [4.05555, 7.024419, 8.5232], [4.05555, 8.585401, 10.654]]}, "relaxed_by_dft_angstrom": {"symbols": ["Ru", "Ru", "Ru", "Ru", "Ru", "Ru", "Ru", "Ru", "Ru", "Ru", "Ru", "Ru", "Ru", "Ru", "Ru", "Ru", "Ru", "Ru", "Ru", "Ru", "Ru", "Ru", "Ru", "Ru", "Ru", "Ru", "Ru", "Ru", "Ru", "Ru", "Ru", "Ru", "Ru", "Ru", "Ru", "Ru", "Ru", "Ru", "Ru", "Ru", "Ru", "Ru", "Ru", "Ru", "Ru", "Ru", "Ru", "Ru", "Ru", "Ru", "Ru", "Ru", "Ru", "Ru", "Ru", "Ru", "Ru", "Ru", "Ru", "Ru", "Ru", "Ru", "Ru", "Ru", "Ru", "Ru", "Ru", "Ru", "Ru", "Ru", "Ru", "Ru", "Ru", "Ru", "Ru", "Ru", "Ru", "Ru", "Ru", "Ru", "Ru", "Ru", "Ru", "Ru", "Ru", "Ru", "Ru", "Ru", "Ru", "Ru", "Ru", "Ru", "Ru", "Ru", "Ru", "Ru"], "cell": [[10.8148, 0.0, 0.0], [-5.4074, 9.365892, 0.0], [0.0, 0.0, 12.7848]], "positions": [[-0.0, -0.0, -0.0], [0.0, 1.560982, 2.1308], [-0.0, -0.0, 4.2616], [0.0, 1.560982, 6.3924], [-0.0, -0.0, 8.5232], [0.0, 1.560982, 10.654], [-1.35185, 2.341473, -0.0], [-1.35185, 3.902455, 2.1308], [-1.35185, 2.341473, 4.2616], [-1.35185, 3.902455, 6.3924], [-1.35185, 2.341473, 8.5232], [-1.35185, 3.902455, 10.654], [-2.7037, 4.682946, -0.0], [-2.7037, 6.243928, 2.1308], [-2.7037, 4.682946, 4.2616], [-2.7037, 6.243928, 6.3924], [-2.7037, 4.682946, 8.5232], [-2.7037, 6.243928, 10.654], [-4.05555, 7.024419, -0.0], [-4.05555, 8.585401, 2.1308], [-4.05555, 7.024419, 4.2616], [-4.05555, 8.585401, 6.3924], [-4.05555, 7.024419, 8.5232], [-4.05555, 8.585401, 10.654], [2.7037, -0.0, -0.0], [2.7037, 1.560982, 2.1308], [2.7037, -0.0, 4.2616], [2.7037, 1.560982, 6.3924], [2.7037, -0.0, 8.5232], [2.7037, 1.560982, 10.654], [1.35185, 2.341473, -0.0], [1.35185, 3.902455, 2.1308], [1.35185, 2.341473, 4.2616], [1.35185, 3.902455, 6.3924], [1.35185, 2.341473, 8.5232], [1.35185, 3.902455, 10.654], [-0.0, 4.682946, -0.0], [0.0, 6.243928, 2.1308], [-0.0, 4.682946, 4.2616], [0.0, 6.243928, 6.3924], [-0.0, 4.682946, 8.5232], [0.0, 6.243928, 10.654], [-1.35185, 7.024419, -0.0], [-1.35185, 8.585401, 2.1308], [-1.35185, 7.024419, 4.2616], [-1.35185, 8.585401, 6.3924], [-1.35185, 7.024419, 8.5232], [-1.35185, 8.585401, 10.654], [5.4074, -0.0, -0.0], [5.4074, 1.560982, 2.1308], [5.4074, -0.0, 4.2616], [5.4074, 1.560982, 6.3924], [5.4074, -0.0, 8.5232], [5.4074, 1.560982, 10.654], [4.05555, 2.341473, -0.0], [4.05555, 3.902455, 2.1308], [4.05555, 2.341473, 4.2616], [4.05555, 3.902455, 6.3924], [4.05555, 2.341473, 8.5232], [4.05555, 3.902455, 10.654], [2.7037, 4.682946, -0.0], [2.7037, 6.243928, 2.1308], [2.7037, 4.682946, 4.2616], [2.7037, 6.243928, 6.3924], [2.7037, 4.682946, 8.5232], [2.7037, 6.243928, 10.654], [1.35185, 7.024419, -0.0], [1.35185, 8.585401, 2.1308], [1.35185, 7.024419, 4.2616], [1.35185, 8.585401, 6.3924], [1.35185, 7.024419, 8.5232], [1.35185, 8.585401, 10.654], [8.1111, -0.0, -0.0], [8.1111, 1.560982, 2.1308], [8.1111, -0.0, 4.2616], [8.1111, 1.560982, 6.3924], [8.1111, -0.0, 8.5232], [8.1111, 1.560982, 10.654], [6.75925, 2.341473, -0.0], [6.75925, 3.902455, 2.1308], [6.75925, 2.341473, 4.2616], [6.75925, 3.902455, 6.3924], [6.75925, 2.341473, 8.5232], [6.75925, 3.902455, 10.654], [5.4074, 4.682946, -0.0], [5.4074, 6.243928, 2.1308], [5.4074, 4.682946, 4.2616], [5.4074, 6.243928, 6.3924], [5.4074, 4.682946, 8.5232], [5.4074, 6.243928, 10.654], [4.05555, 7.024419, -0.0], [4.05555, 8.585401, 2.1308], [4.05555, 7.024419, 4.2616], [4.05555, 8.585401, 6.3924], [4.05555, 7.024419, 8.5232], [4.05555, 8.585401, 10.654]]}}, {"cell": "grain with one V", "site": "in place of one Ru, 12 neighbours at 2.63–2.70 Å and the next at 3.78", "energy_from_the_grain_eV": 0.0, "dft_version": "0.2.0", "k_mesh": [5, 5, 5], "energy_eV": -562534.5639549267, "stress_GPa": [[-0.0498, 0.0, -0.0], [0.0, -0.0498, -0.0], [-0.0, -0.0, -0.0213]], "total_site_moment_bohr_magnetons": 0.0, "start_made_by": "relaxation in the learned potential PET-OMat", "start_angstrom": {"symbols": ["V", "Ru", "Ru", "Ru", "Ru", "Ru", "Ru", "Ru", "Ru", "Ru", "Ru", "Ru", "Ru", "Ru", "Ru", "Ru", "Ru", "Ru", "Ru", "Ru", "Ru", "Ru", "Ru", "Ru", "Ru", "Ru", "Ru", "Ru", "Ru", "Ru", "Ru", "Ru", "Ru", "Ru", "Ru", "Ru", "Ru", "Ru", "Ru", "Ru", "Ru", "Ru", "Ru", "Ru", "Ru", "Ru", "Ru", "Ru", "Ru", "Ru", "Ru", "Ru", "Ru", "Ru", "Ru", "Ru", "Ru", "Ru", "Ru", "Ru", "Ru", "Ru", "Ru", "Ru", "Ru", "Ru", "Ru", "Ru", "Ru", "Ru", "Ru", "Ru", "Ru", "Ru", "Ru", "Ru", "Ru", "Ru", "Ru", "Ru", "Ru", "Ru", "Ru", "Ru", "Ru", "Ru", "Ru", "Ru", "Ru", "Ru", "Ru", "Ru", "Ru", "Ru", "Ru", "Ru"], "cell": [[10.8148, 0.0, 0.0], [-5.4074, 9.365892, 0.0], [0.0, 0.0, 12.7848]], "positions": [[0.000944, 0.003896, 0.004883], [0.000944, 1.558995, 2.127727], [0.000944, 0.003896, 4.251835], [0.000944, 1.56073, 6.397283], [0.000944, 0.003896, 8.542731], [0.000944, 1.558995, 10.666839], [-1.3594, 2.341611, 0.004883], [-1.350327, 3.905724, 2.13639], [-1.35204, 2.344567, 4.270427], [-1.351253, 3.907469, 6.397283], [-1.35204, 2.344567, 8.524139], [-1.350327, 3.905724, 10.658176], [-2.702126, 4.687206, 0.004883], [-2.70301, 6.24864, 2.13639], [-2.703057, 4.686668, 4.265273], [-2.701962, 6.246965, 6.397283], [-2.703057, 4.686668, 8.529294], [-2.70301, 6.24864, 10.658176], [-4.062108, 7.022839, 0.004883], [-4.059701, 8.592239, 2.127727], [-4.055868, 7.027734, 4.270427], [-4.058198, 8.591371, 6.397283], [-4.055868, 7.027734, 8.524139], [-4.059701, 8.592239, 10.666839], [2.705636, 0.013132, 0.004883], [2.702668, 1.563737, 2.13526], [2.704516, 0.00528, 4.270427], [2.703463, 1.564196, 6.397283], [2.704516, 0.00528, 8.524139], [2.702668, 1.563737, 10.659306], [1.361288, 2.341611, 0.004883], [1.352215, 3.905724, 2.13639], [1.353929, 2.344567, 4.270427], [1.353141, 3.907469, 6.397283], [1.353929, 2.344567, 8.524139], [1.352215, 3.905724, 10.658176], [0.000944, 4.685241, 0.004883], [0.000944, 6.247824, 2.134456], [0.000944, 4.686214, 4.266493], [0.000944, 6.247824, 6.397283], [0.000944, 4.686214, 8.528073], [0.000944, 6.247824, 10.66011], [-1.352293, 7.029116, 0.004883], [-1.351739, 8.58911, 2.13639], [-1.35145, 7.02863, 4.266493], [-1.349765, 8.589039, 6.397283], [-1.35145, 7.02863, 8.528073], [-1.351739, 8.58911, 10.658176], [5.408344, 0.003169, 0.004883], [5.408344, 1.564373, 2.13465], [5.408344, 0.004244, 4.265273], [5.408344, 1.564841, 6.397283], [5.408344, 0.004244, 8.529294], [5.408344, 1.564373, 10.659916], [4.055068, 2.344546, 0.004883], [4.056056, 3.906604, 2.13465], [4.056322, 2.34527, 4.265731], [4.056462, 3.90637, 6.397283], [4.056322, 2.34527, 8.528835], [4.056056, 3.906604, 10.659916], [2.704014, 4.687206, 0.004883], [2.704898, 6.24864, 2.13639], [2.704945, 4.686668, 4.265273], [2.70385, 6.246965, 6.397283], [2.704945, 4.686668, 8.529294], [2.704898, 6.24864, 10.658176], [1.354181, 7.029116, 0.004883], [1.353627, 8.58911, 2.13639], [1.353339, 7.02863, 4.266493], [1.351653, 8.589039, 6.397283], [1.353339, 7.02863, 8.528073], [1.353627, 8.58911, 10.658176], [8.111052, 0.013132, 0.004883], [8.11402, 1.563737, 2.13526], [8.112172, 0.00528, 4.270427], [8.113225, 1.564196, 6.397283], [8.112172, 0.00528, 8.524139], [8.11402, 1.563737, 10.659306], [6.76162, 2.344546, 0.004883], [6.760632, 3.906604, 2.13465], [6.760367, 2.34527, 4.265731], [6.760226, 3.90637, 6.397283], [6.760367, 2.34527, 8.528835], [6.760632, 3.906604, 10.659916], [5.408344, 4.688489, 0.004883], [5.408344, 6.250106, 2.13526], [5.408344, 4.687042, 4.265731], [5.408344, 6.249188, 6.397283], [5.408344, 4.687042, 8.528835], [5.408344, 6.250106, 10.659306], [4.063996, 7.022839, 0.004883], [4.061589, 8.592239, 2.127727], [4.057757, 7.027734, 4.270427], [4.060087, 8.591371, 6.397283], [4.057757, 7.027734, 8.524139], [4.061589, 8.592239, 10.666839]]}, "relaxed_by_dft_angstrom": {"symbols": ["V", "Ru", "Ru", "Ru", "Ru", "Ru", "Ru", "Ru", "Ru", "Ru", "Ru", "Ru", "Ru", "Ru", "Ru", "Ru", "Ru", "Ru", "Ru", "Ru", "Ru", "Ru", "Ru", "Ru", "Ru", "Ru", "Ru", "Ru", "Ru", "Ru", "Ru", "Ru", "Ru", "Ru", "Ru", "Ru", "Ru", "Ru", "Ru", "Ru", "Ru", "Ru", "Ru", "Ru", "Ru", "Ru", "Ru", "Ru", "Ru", "Ru", "Ru", "Ru", "Ru", "Ru", "Ru", "Ru", "Ru", "Ru", "Ru", "Ru", "Ru", "Ru", "Ru", "Ru", "Ru", "Ru", "Ru", "Ru", "Ru", "Ru", "Ru", "Ru", "Ru", "Ru", "Ru", "Ru", "Ru", "Ru", "Ru", "Ru", "Ru", "Ru", "Ru", "Ru", "Ru", "Ru", "Ru", "Ru", "Ru", "Ru", "Ru", "Ru", "Ru", "Ru", "Ru", "Ru"], "cell": [[10.8148, 0.0, 0.0], [-5.4074, 9.365892, 0.0], [0.0, 0.0, 12.7848]], "positions": [[0.000944, 0.003896, 0.004883], [0.000944, 1.558995, 2.127727], [0.000944, 0.003896, 4.251835], [0.000944, 1.56073, 6.397283], [0.000944, 0.003896, 8.542731], [0.000944, 1.558995, 10.666839], [-1.3594, 2.341611, 0.004883], [-1.350327, 3.905724, 2.13639], [-1.35204, 2.344567, 4.270427], [-1.351253, 3.907469, 6.397283], [-1.35204, 2.344567, 8.524139], [-1.350327, 3.905724, 10.658176], [-2.702126, 4.687206, 0.004883], [-2.70301, 6.24864, 2.13639], [-2.703057, 4.686668, 4.265273], [-2.701962, 6.246965, 6.397283], [-2.703057, 4.686668, 8.529294], [-2.70301, 6.24864, 10.658176], [-4.062108, 7.022839, 0.004883], [-4.059701, 8.592239, 2.127727], [-4.055868, 7.027734, 4.270427], [-4.058198, 8.591371, 6.397283], [-4.055868, 7.027734, 8.524139], [-4.059701, 8.592239, 10.666839], [2.705636, 0.013132, 0.004883], [2.702668, 1.563737, 2.13526], [2.704516, 0.00528, 4.270427], [2.703463, 1.564196, 6.397283], [2.704516, 0.00528, 8.524139], [2.702668, 1.563737, 10.659306], [1.361288, 2.341611, 0.004883], [1.352215, 3.905724, 2.13639], [1.353929, 2.344567, 4.270427], [1.353141, 3.907469, 6.397283], [1.353929, 2.344567, 8.524139], [1.352215, 3.905724, 10.658176], [0.000944, 4.685241, 0.004883], [0.000944, 6.247824, 2.134456], [0.000944, 4.686214, 4.266493], [0.000944, 6.247824, 6.397283], [0.000944, 4.686214, 8.528073], [0.000944, 6.247824, 10.66011], [-1.352293, 7.029116, 0.004883], [-1.351739, 8.58911, 2.13639], [-1.35145, 7.02863, 4.266493], [-1.349765, 8.589039, 6.397283], [-1.35145, 7.02863, 8.528073], [-1.351739, 8.58911, 10.658176], [5.408344, 0.003169, 0.004883], [5.408344, 1.564373, 2.13465], [5.408344, 0.004244, 4.265273], [5.408344, 1.564841, 6.397283], [5.408344, 0.004244, 8.529294], [5.408344, 1.564373, 10.659916], [4.055068, 2.344546, 0.004883], [4.056056, 3.906604, 2.13465], [4.056322, 2.34527, 4.265731], [4.056462, 3.90637, 6.397283], [4.056322, 2.34527, 8.528835], [4.056056, 3.906604, 10.659916], [2.704014, 4.687206, 0.004883], [2.704898, 6.24864, 2.13639], [2.704945, 4.686668, 4.265273], [2.70385, 6.246965, 6.397283], [2.704945, 4.686668, 8.529294], [2.704898, 6.24864, 10.658176], [1.354181, 7.029116, 0.004883], [1.353627, 8.58911, 2.13639], [1.353339, 7.02863, 4.266493], [1.351653, 8.589039, 6.397283], [1.353339, 7.02863, 8.528073], [1.353627, 8.58911, 10.658176], [8.111052, 0.013132, 0.004883], [8.11402, 1.563737, 2.13526], [8.112172, 0.00528, 4.270427], [8.113225, 1.564196, 6.397283], [8.112172, 0.00528, 8.524139], [8.11402, 1.563737, 10.659306], [6.76162, 2.344546, 0.004883], [6.760632, 3.906604, 2.13465], [6.760367, 2.34527, 4.265731], [6.760226, 3.90637, 6.397283], [6.760367, 2.34527, 8.528835], [6.760632, 3.906604, 10.659916], [5.408344, 4.688489, 0.004883], [5.408344, 6.250106, 2.13526], [5.408344, 4.687042, 4.265731], [5.408344, 6.249188, 6.397283], [5.408344, 4.687042, 8.528835], [5.408344, 6.250106, 10.659306], [4.063996, 7.022839, 0.004883], [4.061589, 8.592239, 2.127727], [4.057756, 7.027734, 4.270427], [4.060086, 8.591371, 6.397283], [4.057756, 7.027734, 8.524139], [4.061589, 8.592239, 10.666839]]}}, {"cell": "close-packed stack, pure, with no fault", "k_mesh": [17, 17, 6], "energy_eV": -141376.86864928063, "stress_GPa": [[-0.0061, -0.0, -0.0], [-0.0, -0.0061, 0.0], [-0.0, 0.0, -0.0593]], "total_site_moment_bohr_magnetons": 0.0, "start_made_by": "the ideal lattice", "start_angstrom": {"symbols": ["Ru", "Ru", "Ru", "Ru", "Ru", "Ru", "Ru", "Ru", "Ru", "Ru", "Ru", "Ru", "Ru", "Ru", "Ru", "Ru", "Ru", "Ru", "Ru", "Ru", "Ru", "Ru", "Ru", "Ru"], "cell": [[5.408, 0.0, 0.0], [2.704, 4.683465, 0.0], [0.0, 0.0, 12.786]], "positions": [[0.0, 0.0, 0.0], [6.76, 3.902888, 2.131], [1.352, 2.341733, 0.0], [5.408, 1.561155, 2.131], [2.704, 0.0, 0.0], [4.056, 3.902888, 2.131], [4.056, 2.341733, 0.0], [2.704, 1.561155, 2.131], [0.0, 0.0, 4.262], [6.76, 3.902888, 6.393], [1.352, 2.341733, 4.262], [5.408, 1.561155, 6.393], [2.704, 0.0, 4.262], [4.056, 3.902888, 6.393], [4.056, 2.341733, 4.262], [2.704, 1.561155, 6.393], [0.0, 0.0, 8.524], [6.76, 3.902888, 10.655], [1.352, 2.341733, 8.524], [5.408, 1.561155, 10.655], [2.704, 0.0, 8.524], [4.056, 3.902888, 10.655], [4.056, 2.341733, 8.524], [2.704, 1.561155, 10.655]]}, "relaxed_by_dft_angstrom": {"symbols": ["Ru", "Ru", "Ru", "Ru", "Ru", "Ru", "Ru", "Ru", "Ru", "Ru", "Ru", "Ru", "Ru", "Ru", "Ru", "Ru", "Ru", "Ru", "Ru", "Ru", "Ru", "Ru", "Ru", "Ru"], "cell": [[5.408, 0.0, 0.0], [2.704, 4.683465, 0.0], [0.0, 0.0, 12.786]], "positions": [[-0.0, 0.0, -0.0], [6.76, 3.902888, 2.131], [1.352, 2.341733, -0.0], [5.408, 1.561155, 2.131], [2.704, 0.0, -0.0], [4.056, 3.902888, 2.131], [4.056, 2.341733, -0.0], [2.704, 1.561155, 2.131], [-0.0, 0.0, 4.262], [6.76, 3.902888, 6.393], [1.352, 2.341733, 4.262], [5.408, 1.561155, 6.393], [2.704, 0.0, 4.262], [4.056, 3.902888, 6.393], [4.056, 2.341733, 4.262], [2.704, 1.561155, 6.393], [-0.0, 0.0, 8.524], [6.76, 3.902888, 10.655], [1.352, 2.341733, 8.524], [5.408, 1.561155, 10.655], [2.704, 0.0, 8.524], [4.056, 3.902888, 10.655], [4.056, 2.341733, 8.524], [2.704, 1.561155, 10.655]]}}, {"cell": "close-packed stack, pure, with a fault", "k_mesh": [17, 17, 6], "energy_eV": -141375.7587891387, "stress_GPa": [[0.8181, -0.0008, 0.0001], [-0.0008, 0.8171, -0.0001], [0.0001, -0.0001, -4.6224]], "total_site_moment_bohr_magnetons": 0.0, "start_made_by": "the ideal lattice", "start_angstrom": {"symbols": ["Ru", "Ru", "Ru", "Ru", "Ru", "Ru", "Ru", "Ru", "Ru", "Ru", "Ru", "Ru", "Ru", "Ru", "Ru", "Ru", "Ru", "Ru", "Ru", "Ru", "Ru", "Ru", "Ru", "Ru"], "cell": [[5.408, 0.0, 0.0], [2.704, 4.683465, 0.0], [-1.352, 0.780578, 12.786]], "positions": [[0.0, 0.0, 0.0], [6.76, 3.902888, 2.131], [1.352, 2.341733, 0.0], [5.408, 1.561155, 2.131], [2.704, 0.0, 0.0], [4.056, 3.902888, 2.131], [4.056, 2.341733, 0.0], [2.704, 1.561155, 2.131], [2.704, 4.683465, 4.262], [1.352, 3.902888, 6.393], [1.352, 2.341733, 4.262], [0.0, 1.561155, 6.393], [5.408, 4.683465, 4.262], [4.056, 3.902888, 6.393], [4.056, 2.341733, 4.262], [2.704, 1.561155, 6.393], [2.704, 4.683465, 8.524], [1.352, 3.902888, 10.655], [1.352, 2.341733, 8.524], [0.0, 1.561155, 10.655], [5.408, 4.683465, 8.524], [4.056, 3.902888, 10.655], [4.056, 2.341733, 8.524], [2.704, 1.561155, 10.655]]}, "relaxed_by_dft_angstrom": {"symbols": ["Ru", "Ru", "Ru", "Ru", "Ru", "Ru", "Ru", "Ru", "Ru", "Ru", "Ru", "Ru", "Ru", "Ru", "Ru", "Ru", "Ru", "Ru", "Ru", "Ru", "Ru", "Ru", "Ru", "Ru"], "cell": [[5.408, 0.0, 0.0], [2.704, 4.683465, 0.0], [-1.352, 0.780578, 12.786]], "positions": [[3.4e-05, -2e-05, 0.042559], [6.760016, 3.902878, 2.158645], [1.352034, 2.341713, 0.042559], [5.408016, 1.561146, 2.158645], [2.704034, -2e-05, 0.042559], [4.056016, 3.902878, 2.158645], [4.056034, 2.341713, 0.042559], [2.704016, 1.561146, 2.158645], [2.704011, 4.683459, 4.260442], [1.351989, 3.902894, 6.394558], [1.352011, 2.341726, 4.260442], [-1.1e-05, 1.561162, 6.394558], [5.408011, 4.683459, 4.260442], [4.055989, 3.902894, 6.394558], [4.056011, 2.341726, 4.260442], [2.703989, 1.561162, 6.394558], [2.703984, 4.683475, 8.496355], [1.351966, 3.902908, 10.612441], [1.351984, 2.341742, 8.496355], [-3.4e-05, 1.561175, 10.612441], [5.407984, 4.683475, 8.496355], [4.055966, 3.902908, 10.612441], [4.055984, 2.341742, 8.496355], [2.703966, 1.561175, 10.612441]]}}, {"cell": "close-packed stack, one V, with no fault", "dft_version": "0.2.0", "k_mesh": [17, 17, 6], "energy_eV": -138404.0253771142, "stress_GPa": [[-0.1267, -0.0, -0.0], [-0.0, -0.1267, -0.0], [-0.0, -0.0, -0.5796]], "total_site_moment_bohr_magnetons": 0.0, "start_made_by": "the ideal lattice", "start_angstrom": {"symbols": ["V", "Ru", "Ru", "Ru", "Ru", "Ru", "Ru", "Ru", "Ru", "Ru", "Ru", "Ru", "Ru", "Ru", "Ru", "Ru", "Ru", "Ru", "Ru", "Ru", "Ru", "Ru", "Ru", "Ru"], "cell": [[5.404, 0.0, 0.0], [2.702, 4.680001, 0.0], [0.0, 0.0, 12.78]], "positions": [[0.0, 0.0, 0.0], [6.755, 3.900001, 2.13], [1.351, 2.340001, 0.0], [5.404, 1.56, 2.13], [2.702, 0.0, 0.0], [4.053, 3.900001, 2.13], [4.053, 2.340001, 0.0], [2.702, 1.56, 2.13], [0.0, 0.0, 4.26], [6.755, 3.900001, 6.39], [1.351, 2.340001, 4.26], [5.404, 1.56, 6.39], [2.702, 0.0, 4.26], [4.053, 3.900001, 6.39], [4.053, 2.340001, 4.26], [2.702, 1.56, 6.39], [0.0, 0.0, 8.52], [6.755, 3.900001, 10.65], [1.351, 2.340001, 8.52], [5.404, 1.56, 10.65], [2.702, 0.0, 8.52], [4.053, 3.900001, 10.65], [4.053, 2.340001, 8.52], [2.702, 1.56, 10.65]]}, "relaxed_by_dft_angstrom": {"symbols": ["V", "Ru", "Ru", "Ru", "Ru", "Ru", "Ru", "Ru", "Ru", "Ru", "Ru", "Ru", "Ru", "Ru", "Ru", "Ru", "Ru", "Ru", "Ru", "Ru", "Ru", "Ru", "Ru", "Ru"], "cell": [[5.404, 0.0, 0.0], [2.702, 4.680001, 0.0], [0.0, 0.0, 12.78]], "positions": [[-0.0, 0.0, -0.0], [6.759606, 3.90266, 2.126762], [1.365393, 2.331691, 0.0], [5.404, 1.554682, 2.126762], [2.702, 0.016619, -0.0], [4.048394, 3.90266, 2.126762], [4.038607, 2.331691, -0.0], [2.702, 1.56, 2.118111], [-0.0, 0.0, 4.252044], [6.758654, 3.902111, 6.39], [1.359543, 2.335068, 4.267462], [5.404, 1.555781, 6.39], [2.702, 0.009864, 4.267462], [4.049346, 3.902111, 6.39], [4.044457, 2.335068, 4.267462], [2.702, 1.56, 6.39], [-0.0, 0.0, 8.527956], [6.759606, 3.90266, 10.653238], [1.359543, 2.335068, 8.512538], [5.404, 1.554682, 10.653238], [2.702, 0.009864, 8.512538], [4.048394, 3.90266, 10.653238], [4.044457, 2.335068, 8.512538], [2.702, 1.56, 10.661889]]}}, {"cell": "close-packed stack, one V in layer 1 from a fault", "dft_version": "0.2.0", "k_mesh": [17, 17, 6], "energy_eV": -138403.03780922544, "stress_GPa": [[0.4645, -0.0048, -0.0242], [-0.0048, 0.4589, 0.014], [-0.0242, 0.014, -4.6987]], "total_site_moment_bohr_magnetons": 0.0, "start_made_by": "the ideal lattice", "start_angstrom": {"symbols": ["V", "Ru", "Ru", "Ru", "Ru", "Ru", "Ru", "Ru", "Ru", "Ru", "Ru", "Ru", "Ru", "Ru", "Ru", "Ru", "Ru", "Ru", "Ru", "Ru", "Ru", "Ru", "Ru", "Ru"], "cell": [[5.404, 0.0, 0.0], [2.702, 4.680001, 0.0], [-1.351, 0.78, 12.78]], "positions": [[0.0, 0.0, 0.0], [6.755, 3.900001, 2.13], [1.351, 2.340001, 0.0], [5.404, 1.56, 2.13], [2.702, 0.0, 0.0], [4.053, 3.900001, 2.13], [4.053, 2.340001, 0.0], [2.702, 1.56, 2.13], [2.702, 4.680001, 4.26], [1.351, 3.900001, 6.39], [1.351, 2.340001, 4.26], [-0.0, 1.56, 6.39], [5.404, 4.680001, 4.26], [4.053, 3.900001, 6.39], [4.053, 2.340001, 4.26], [2.702, 1.56, 6.39], [2.702, 4.680001, 8.52], [1.351, 3.900001, 10.65], [1.351, 2.340001, 8.52], [-0.0, 1.56, 10.65], [5.404, 4.680001, 8.52], [4.053, 3.900001, 10.65], [4.053, 2.340001, 8.52], [2.702, 1.56, 10.65]]}, "relaxed_by_dft_angstrom": {"symbols": ["V", "Ru", "Ru", "Ru", "Ru", "Ru", "Ru", "Ru", "Ru", "Ru", "Ru", "Ru", "Ru", "Ru", "Ru", "Ru", "Ru", "Ru", "Ru", "Ru", "Ru", "Ru", "Ru", "Ru"], "cell": [[5.404, 0.0, 0.0], [2.702, 4.680001, 0.0], [-1.351, 0.78, 12.78]], "positions": [[0.000691, -0.000399, 0.04682], [6.765535, 3.905207, 2.15479], [1.345791, 2.343008, 0.038326], [5.404759, 1.548274, 2.15479], [2.701677, -0.00646, 0.037989], [4.044206, 3.905078, 2.154367], [4.058433, 2.343511, 0.037989], [2.702231, 1.559867, 2.132233], [2.703093, 4.67937, 4.251724], [1.353356, 3.903666, 6.397418], [1.356376, 2.336897, 4.268388], [-0.001996, 1.556127, 6.397418], [5.403508, 4.684973, 4.265112], [4.050694, 3.901332, 6.399359], [4.048448, 2.337941, 4.265112], [2.704383, 1.558625, 6.38291], [2.701827, 4.680101, 8.485564], [1.349001, 3.889096, 10.61207], [1.35182, 2.339527, 8.489549], [0.008445, 1.567184, 10.61207], [5.403623, 4.682106, 8.492726], [4.054632, 3.899059, 10.623741], [4.050989, 2.339275, 8.492726], [2.69048, 1.566651, 10.606812]]}}, {"cell": "close-packed stack, one V in layer 2 from a fault", "dft_version": "0.2.0", "k_mesh": [17, 17, 6], "energy_eV": -138402.9844845001, "stress_GPa": [[0.5038, -0.0191, -0.0088], [-0.0191, 0.4817, 0.0051], [-0.0088, 0.0051, -4.5747]], "total_site_moment_bohr_magnetons": 0.0, "start_made_by": "the ideal lattice", "start_angstrom": {"symbols": ["Ru", "V", "Ru", "Ru", "Ru", "Ru", "Ru", "Ru", "Ru", "Ru", "Ru", "Ru", "Ru", "Ru", "Ru", "Ru", "Ru", "Ru", "Ru", "Ru", "Ru", "Ru", "Ru", "Ru"], "cell": [[5.404, 0.0, 0.0], [2.702, 4.680001, 0.0], [-1.351, 0.78, 12.78]], "positions": [[0.0, 0.0, 0.0], [6.755, 3.900001, 2.13], [1.351, 2.340001, 0.0], [5.404, 1.56, 2.13], [2.702, 0.0, 0.0], [4.053, 3.900001, 2.13], [4.053, 2.340001, 0.0], [2.702, 1.56, 2.13], [2.702, 4.680001, 4.26], [1.351, 3.900001, 6.39], [1.351, 2.340001, 4.26], [-0.0, 1.56, 6.39], [5.404, 4.680001, 4.26], [4.053, 3.900001, 6.39], [4.053, 2.340001, 4.26], [2.702, 1.56, 6.39], [2.702, 4.680001, 8.52], [1.351, 3.900001, 10.65], [1.351, 2.340001, 8.52], [-0.0, 1.56, 10.65], [5.404, 4.680001, 8.52], [4.053, 3.900001, 10.65], [4.053, 2.340001, 8.52], [2.702, 1.56, 10.65]]}, "relaxed_by_dft_angstrom": {"symbols": ["Ru", "V", "Ru", "Ru", "Ru", "Ru", "Ru", "Ru", "Ru", "Ru", "Ru", "Ru", "Ru", "Ru", "Ru", "Ru", "Ru", "Ru", "Ru", "Ru", "Ru", "Ru", "Ru", "Ru"], "cell": [[5.404, 0.0, 0.0], [2.702, 4.680001, 0.0], [-1.351, 0.78, 12.78]], "positions": [[-0.00728, 0.002116, 0.053478], [6.754833, 3.900097, 2.142689], [1.345527, 2.345248, 0.053478], [5.389372, 1.568446, 2.154859], [2.707088, -0.002937, 0.050147], [4.053554, 3.882257, 2.155726], [4.059296, 2.336366, 0.046753], [2.717644, 1.568392, 2.155726], [2.696299, 4.676767, 4.251171], [1.351348, 3.8998, 6.375714], [1.350951, 2.346555, 4.251171], [-0.006266, 1.563618, 6.402312], [5.408349, 4.67749, 4.25333], [4.05274, 3.892727, 6.403501], [4.052592, 2.340236, 4.251399], [2.70817, 1.563863, 6.403501], [2.699061, 4.680267, 8.496035], [1.348774, 3.901286, 10.5911], [1.3493, 2.342412, 8.496035], [0.002581, 1.55851, 10.617018], [5.406255, 4.678699, 8.495897], [4.056907, 3.903952, 10.604979], [4.054374, 2.339207, 8.489001], [2.700532, 1.554641, 10.604979]]}}, {"cell": "close-packed stack, one V in layer 3 from a fault", "dft_version": "0.2.0", "k_mesh": [17, 17, 6], "energy_eV": -138402.93802374174, "stress_GPa": [[0.7267, -0.0153, 0.0055], [-0.0153, 0.7091, -0.0031], [0.0055, -0.0031, -4.9451]], "total_site_moment_bohr_magnetons": 0.0, "start_made_by": "the ideal lattice", "start_angstrom": {"symbols": ["Ru", "Ru", "Ru", "Ru", "Ru", "Ru", "Ru", "Ru", "V", "Ru", "Ru", "Ru", "Ru", "Ru", "Ru", "Ru", "Ru", "Ru", "Ru", "Ru", "Ru", "Ru", "Ru", "Ru"], "cell": [[5.404, 0.0, 0.0], [2.702, 4.680001, 0.0], [-1.351, 0.78, 12.78]], "positions": [[0.0, 0.0, 0.0], [6.755, 3.900001, 2.13], [1.351, 2.340001, 0.0], [5.404, 1.56, 2.13], [2.702, 0.0, 0.0], [4.053, 3.900001, 2.13], [4.053, 2.340001, 0.0], [2.702, 1.56, 2.13], [2.702, 4.680001, 4.26], [1.351, 3.900001, 6.39], [1.351, 2.340001, 4.26], [-0.0, 1.56, 6.39], [5.404, 4.680001, 4.26], [4.053, 3.900001, 6.39], [4.053, 2.340001, 4.26], [2.702, 1.56, 6.39], [2.702, 4.680001, 8.52], [1.351, 3.900001, 10.65], [1.351, 2.340001, 8.52], [-0.0, 1.56, 10.65], [5.404, 4.680001, 8.52], [4.053, 3.900001, 10.65], [4.053, 2.340001, 8.52], [2.702, 1.56, 10.65]]}, "relaxed_by_dft_angstrom": {"symbols": ["Ru", "Ru", "Ru", "Ru", "Ru", "Ru", "Ru", "Ru", "V", "Ru", "Ru", "Ru", "Ru", "Ru", "Ru", "Ru", "Ru", "Ru", "Ru", "Ru", "Ru", "Ru", "Ru", "Ru"], "cell": [[5.404, 0.0, 0.0], [2.702, 4.680001, 0.0], [-1.351, 0.78, 12.78]], "positions": [[0.004001, -0.00231, 0.067707], [6.758439, 3.90286, 2.165376], [1.349185, 2.341048, 0.030078], [5.403243, 1.555593, 2.165376], [2.69848, -0.003672, 0.031654], [4.050744, 3.901304, 2.161882], [4.054421, 2.344885, 0.031654], [2.702603, 1.559653, 2.166869], [2.702116, 4.679934, 4.226594], [1.357668, 3.905124, 6.390082], [1.366057, 2.331307, 4.262077], [-0.001102, 1.551664, 6.390082], [5.403313, 4.697552, 4.261843], [4.045242, 3.90448, 6.387795], [4.037457, 2.33182, 4.261843], [2.703092, 1.55937, 6.388737], [2.70175, 4.680145, 8.484448], [1.347861, 3.893114, 10.611347], [1.355491, 2.337407, 8.498084], [0.004394, 1.566162, 10.611347], [5.404077, 4.685556, 8.495957], [4.056992, 3.897696, 10.614464], [4.048228, 2.337156, 8.495957], [2.698247, 1.562167, 10.59875]]}}], "run_times": ["r²SCAN lattice constants in the DFT code (2 atoms): 54 s on 16 vCPUs (Intel Xeon).", "r²SCAN equation of state in the DFT code (2 atoms): 19 s on 16 vCPUs (AMD EPYC).", "vibrations with the learned potential PET-OMat (96 atoms): 56 s on 16 vCPUs (AMD EPYC).", "search for sites, and vibrations, with the learned potential PET-OMat (96 atoms): 68 s on 16 vCPUs (AMD EPYC).", "r²SCAN relaxation, 3 runs (24 to 96 atoms): 39 to 1,533 s each on 16 vCPUs (Intel Xeon).", "r²SCAN relaxation, 5 runs (24 to 96 atoms): 171 to 2,040 s each on 60 vCPUs (AMD EPYC).", "search for states of lower symmetry with the learned potential PET-OMat (24 atoms): 21 s on 16 vCPUs (AMD EPYC)."]}